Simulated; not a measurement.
{"formula": "Pd6As2Se", "space_group": "C2/m", "property": "orbital make-up of the electronic states", "method": {"name": "r²SCAN, with Löwdin's projections of the states", "program": "our DFT code", "known_error": "In our tests on 61 crystals, our DFT code and VASP agreed within 0.05 eV on a centre and 1 point on a share nine times in ten, but another choice of orbitals often changes a share by 10 to 60% of itself, and typically moves a centre by 0.1 eV, or by 0.3 for an early metal's d and 0.7 for a metal's p."}, "notes": ["Our DFT code projects the states on free atoms' orbitals, made orthogonal by Löwdin's method, and our own script averages over energy, so counts and shares are approximate.", "A shell's centre is the mean energy of the middle 80% of its filled states, over all its element's atoms, and its marks are the means around their 10% and 90% points. Its count includes its share of the bonds, so a formally empty shell has one too.", "Energies are from the Fermi level, and states are counted down to −12 eV, or −17 for As 4s, As 4p and Se 4p. A shell may have gaps between its marks, so its centre is a mean and needn't be a level. Weight in a distant band can pull a mark far out, and the centre too.", "Densities of states are of both spins, and are converged to about 5%, except beside narrow peaks and in dips. Those at the Fermi level are averaged over about 0.1 eV, so beside a steep edge they take in its tail.", "The rest of the states lies in shells that aren't named, such as most elements' outer s, or in no orbital, as between the atoms. Most metals' empty p shells aren't projected on, so their neighbours' counts and shares take in part of that weight.", "These states are calculated without spin–orbit coupling, which would split Se 4p."], "values": {"filled_shells": {"Pd 4d": {"electrons_per_atom": 9.2, "centre_eV": -3.05, "lower_mark_eV": -5.3, "upper_mark_eV": -1.3}, "As 4s": {"electrons_per_atom": 1.6, "centre_eV": -12.02, "lower_mark_eV": -13.0, "upper_mark_eV": -3.7}, "As 4p": {"electrons_per_atom": 3.3, "centre_eV": -5.02, "lower_mark_eV": -6.7, "upper_mark_eV": -1.1}, "Se 4p": {"electrons_per_atom": 4.4, "centre_eV": -3.91, "lower_mark_eV": -6.1, "upper_mark_eV": -0.6}}, "states_at_the_fermi_level_per_eV_per_atom": 0.44, "mean_states_per_eV_per_atom_in_ranges_from_the_fermi_level": {"−1.5 to 0 eV": 0.69, "−0.3 to 0 eV": 0.47, "0 to 0.3 eV": 0.43, "0 to 1.5 eV": 0.41}, "shares_at_the_fermi_level_percent": {"Pd 4d": 49, "As 4p": 20, "Se 4p": 16, "As 4s": 5, "the rest": 10}, "states_at_the_fermi_level_per_eV_per_atom_of_its_element": {"Pd 4d": 0.33, "As 4s": 0.091, "As 4p": 0.4, "Se 4p": 0.65}}, "structure": {"cell": {"a": 8.651, "b": 3.748, "c": 9.059, "beta": 94.03}, "sites": [["Pd", "4i", 0.0348, 0, 0.2968], ["Pd", "4i", 0.3083, 0, 0.123], ["Pd", "4i", 0.3518, 0, 0.4454], ["As", "4i", 0.2666, 0, 0.7078], ["Se", "2a", 0, 0, 0]], "relaxed_in": "r²SCAN", "starting_structure": "a calculated one from the Alexandria database"}, "ground_state": {"method": "r²SCAN", "program": "our DFT code", "energy_above_hull_meV_per_atom": 90, "magnetic_order": "none"}, "notes_on_the_results": {"notes": ["Within 1.5 eV of the Fermi level the density of states, per eV and atom and averaged over about 0.1 eV, is highest (1.32) at the lower end of that range. Within 1.5 eV of the Fermi level it is lowest (0.35) at +0.85 eV."]}, "run_times": {"this_property": ["Our DFT code, r²SCAN single point with density of states (9 atoms, 400 k-points, 2,888-point k-mesh for the density of states): 48 s on 16 vCPUs (AMD EPYC)."]}}